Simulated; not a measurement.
{"formula": "MoS2", "space_group": "R3m", "property": "orbital make-up of the electronic states", "method": {"name": "r²SCAN+rVV10, with Löwdin's projections of the states", "program": "our DFT code", "known_error": "In our tests on 61 crystals, our DFT code and VASP agreed within 0.05 eV on a centre and 1 point on a share nine times in ten, but another choice of orbitals often changes a share by 10 to 60% of itself, and typically moves a centre by 0.1 eV, or by 0.3 for an early metal's d and 0.7 for a metal's p."}, "notes": ["Our DFT code projects the states on free atoms' orbitals, made orthogonal by Löwdin's method, and our own script averages over energy, so counts and shares are approximate.", "A shell's centre is the mean energy of the middle 80% of its filled states, over all its element's atoms, and its marks are the means around their 10% and 90% points. Its count includes its share of the bonds, so a formally empty shell has one too.", "Energies are from the valence-band top, and states are counted down to −17 eV. A shell may have gaps between its marks, so its centre is a mean and needn't be a level. Weight in a distant band can pull a mark far out, and the centre too.", "The shares of the highest filled and the lowest empty state are means over any states that are degenerate with them. Those within 0.3 eV can differ, since a flatter band nearby can outweigh that state.", "The rest of the states lies in shells that aren't named, such as most elements' outer s, or in no orbital, as between the atoms. Most metals' empty p shells aren't projected on, so their neighbours' counts and shares take in part of that weight."], "caution": "The crystal's structure or ground state is in some doubt; see the notes after the results.", "structure": {"cell": {"a": 3.175, "c": 18.585}, "sites": [["Mo", "3a", 0, 0, 0], ["S", "3a", 0, 0, 0.2497], ["S", "3a", 0, 0, 0.417]], "relaxed_in": "r²SCAN+rVV10", "starting_structure": "a measured one from the Crystallography Open Database"}, "values": {"filled_shells": {"Mo 4d": {"electrons_per_atom": 5.1, "centre_eV": -3.73, "lower_mark_eV": null, "upper_mark_eV": -1.2}, "S 3p": {"electrons_per_atom": 4.3, "centre_eV": -3.97, "lower_mark_eV": -6.3, "upper_mark_eV": -1.8}}, "shares_within_0.3_eV_of_the_valence_band_top_percent": {"Mo 4d": 57, "S 3p": 37, "the rest": 6}, "shares_within_0.3_eV_of_the_conduction_band_bottom_percent": {"Mo 4d": 65, "S 3p": 28, "the rest": 7}, "shares_of_the_highest_filled_state_percent": {"Mo 4d": 58, "S 3p": 36, "the rest": 6}, "shares_of_the_lowest_empty_state_percent": {"Mo 4d": 55, "S 3p": 38, "the rest": 8}}, "ground_state": {"method": "r²SCAN+rVV10", "program": "our DFT code", "energy_above_hull_meV_per_atom": 0, "magnetic_order": "none"}, "notes_on_the_results": {"notes": ["Part of Mo 4d lies far down, among the s bands, which pull its lower mark down to −9.0 eV, so that isn't given as a value.", "The remaining notes are on the crystal's structure and ground state.", "At its size, the gap in r²SCAN+rVV10 is typically 20 to 40% too narrow, by our tests, and can be under half the real one."]}, "run_times": {"this_property": ["Our DFT code, r²SCAN+rVV10 single point with density of states (3 atoms, 9×9×9 k-mesh, 20×20×20 k-mesh for the density of states): 20 s on 4 vCPUs (Intel Xeon)."]}}